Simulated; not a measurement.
{"formula": "BaSr2Pt2", "space_group": "P4/mbm", "property": "electric field gradients and quadrupole couplings", "method": {"name": "r²SCAN", "program": "dft", "known_error": "These runs use's own PAW data, which differ from the ground state's."}, "notes": ["The gradients are for atoms at rest. Vzz is the tensor's principal value of largest size. A coupling is the size of eQVzz/h, for the isotope's tabulated quadrupole moment Q (Stone, IAEA, INDC(NDS)-0833, 2021).", "Spin–orbit coupling is left out, which can move the gradients at and beside Pt. In our tests it moved some heavy elements' by next to nothing, and Bi's in Bi₂Se₃ by over half.", "We haven't compared a gradient at Pt with measurement, so the known error doesn't cover it."], "caution": "Some of these results are doubtful; see the notes after them.", "values": {"sites": {"Ba": {"Vzz_1e21_V_per_m2": 11.0, "asymmetry": 0.0, "isotope": "137Ba", "quadrupole_coupling_size_MHz": 62.8, "highest_NQR_line_MHz": 31.4}, "Sr": {"Vzz_1e21_V_per_m2": 7.65, "asymmetry": 0.02, "isotope": "87Sr", "quadrupole_coupling_size_MHz": 56.4, "highest_NQR_line_MHz": 9.41}, "Pt": {"Vzz_1e21_V_per_m2": -19.0, "asymmetry": 0.95, "Vzz_axis": "at right angles to c (towards a neighbouring Pt)"}}}, "structure": {"cell": {"a": 8.139, "c": 4.537}, "sites": [["Ba", "2a", 0, 0, 0], ["Sr", "4h", 0.1604, 0.6604, 0.5], ["Pt", "4g", 0.3795, 0.8795, 0]], "relaxed_in": "r²SCAN", "starting_structure": "a calculated one from the Alexandria database"}, "ground_state": {"method": "r²SCAN", "program": "dft", "energy_above_hull_meV_per_atom": 70, "magnetic_order": "none"}, "notes_on_the_results": {"notes": ["By Löwdin's projections in the DFT code, Pt's d orbitals hold 9.21 electrons, and dxy + dx²−y² − (dxz + dyz)/2 − dz² is +0.02, with z along the axis of Vzz. These counts move charge from anions to cations, so they compare only between sites with like neighbours, and to about 0.03 electron. A positive imbalance makes Vzz more positive, but uneven p orbitals, which aren't counted, often outweigh it.", "The gradient at Pt is what is left of large parts that cancel.", "At Ba and Sr, a coarser mesh of k-points may change the gradient by up to a quarter, or by 0.04 × 10²¹ V/m² where it is small.", "Where the asymmetry is near 1, Vzz's sign and axis say little."]}, "run_times": {"this_property": ["r²SCAN single point with electric field gradients (10 atoms, 1,274 k-points): 90 s on 4 vCPUs (Intel Xeon).", "r²SCAN single point with electric field gradients on a coarser k-mesh as a check (10 atoms, 648 k-points): 46 s on 4 vCPUs (Intel Xeon).", "r²SCAN single point (10 atoms, 300 k-points): 49 s on 4 vCPUs (Intel Xeon).", "Together these used 12 vCPU-minutes."]}}